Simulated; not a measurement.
{"formula": "Ta4Nb2W3", "space_group": "P-3m1", "property": "relaxed structure and formation energy", "method": {"name": "r²SCAN", "program": "dft", "known_error": "On alloys and other crystals with few anions or none in our tests, it missed measured formation enthalpies by 0.05 eV per atom and volumes by 1.5% on average. Its competing phases and elements may have used any of our builds. Put on one zero, their energies agreed within 0.13 meV per atom in nine of ten, but about one magnetic run in fifty ended in another state."}, "notes": ["A learned potential took the relaxation's first steps, and DFT finished it. No distortion of lower symmetry was looked for, except any that an order of spins or orbitals brings, so the crystal may be unstable against one.", "The values with spin–orbit coupling rest on a further run, with no atom moved. All the others leave it out.", "The hull is built from a list of measured and predicted phases of these elements, in the same method. Most of those were relaxed by a learned potential and then loosely by DFT, which in a few left the potential's cell as it was.", "In our tests the cohesive energies of 22 transition metals missed by 0.4 eV per atom on average, and a compound carries its elements' errors in proportion.", "The states at the Fermi level are averaged over about 0.1 eV.", "A label such as Ta1 counts that element's sites, in the structure's order.", "The formation energy is relative to bcc Ta, bcc Nb and bcc W.", "Our list of phases has no other structure of this formula, so none was compared."], "structure": {"cell": {"a": 4.61, "c": 8.391}, "sites": [["Ta", "2c", 0, 0, 0.3316], ["Ta", "2d", "1/3", "2/3", 0.112], ["Nb", "2d", "1/3", "2/3", 0.7743], ["W", "1a", 0, 0, 0], ["W", "2d", "1/3", "2/3", 0.4499]], "relaxed_in": "r²SCAN", "before_relaxation": {"source": "a calculated one from the Alexandria database", "space_group": "P-3m1", "cell": {"a": 4.623, "c": 8.462}, "sites": [["Ta", "2c", 0, 0, 0.3322], ["Ta", "2d", "1/3", "2/3", 0.112], ["Nb", "2d", "1/3", "2/3", 0.7747], ["W", "1a", 0, 0, 0], ["W", "2d", "1/3", "2/3", 0.4494]]}}, "values": {"formation_energy_eV_per_atom": -0.058, "energy_above_hull_meV_per_atom": 16, "cohesive_energy_eV_per_atom": 7.68, "band_gap_eV": 0.0, "states_at_fermi_level_per_eV_per_atom": 0.93, "unenhanced_sommerfeld_coefficient_mJ_per_K2_per_mol_of_atoms": 2.2, "density_g_per_cm3": 15.71, "volume_Å3_per_atom": 17.16, "magnetic_order": "none", "formation_energy_with_spin_orbit_eV_per_atom": -0.054, "band_gap_with_spin_orbit_eV": 0.0, "states_at_fermi_level_with_spin_orbit_per_eV_per_atom": 0.96, "dimensions_of_bonding": 3, "is_polar": false, "nearest_neighbours_Å": {"Nb–W": 2.72, "Ta–W": 2.78}, "neighbours": {"Ta1": "7 W (1 at 2.78, 3 at 2.84 and 3 at 3.23 Å), 3 Nb at 2.81 Å and 4 Ta (1 at 2.83 and 3 at 3.24 Å)", "Ta2": "4 W (3 at 2.82 and 1 at 2.83 Å), 4 Nb at 2.83 Å and 6 Ta (3 at 3.24 and 3 at 3.26 Å)", "Nb": "7 W (1 at 2.72, 3 at 3.26 and 3 at 3.27 Å) and 7 Ta (3 at 2.81 and 4 at 2.83 Å)", "W1": "8 Ta (2 at 2.78 and 6 at 2.82 Å) and 6 Nb at 3.27 Å", "W2": "4 Nb (1 at 2.72 and 3 at 3.26 Å), 3 W at 2.79 Å and 7 Ta (1 at 2.83, 3 at 2.84 and 3 at 3.23 Å)"}, "lowest_mixture_of_other_formulas": [{"formula": "TaW", "space_group": "Imma", "share_of_atoms": 0.444, "formation_energy_eV_per_atom": -0.107, "structure_is_from": "OQMD"}, {"formula": "Ta2W", "space_group": "I4/mmm", "share_of_atoms": 0.333, "formation_energy_eV_per_atom": -0.079, "structure_is_from": "Alexandria"}, {"formula": "Nb", "share_of_atoms": 0.222}], "energy_above_that_mixture_meV_per_atom": 16}, "notes_on_the_results": {"notes": ["The relaxed crystal is itself among the listed phases, one from Alexandria.", "No lower state came from starting with parallel or opposed spins."]}, "run_times": {"relaxation_and_ground_state": ["The learned potential PET-MAD, first guess at the structure, which DFT may not use (9 atoms): 11 s on 4 vCPUs (AMD EPYC).", "r²SCAN single point, 21 runs: from 6 s (9 atoms, 243 k-points, spin-polarised, light settings) to 68 s (18 atoms, 144 k-points, spin-polarised, light settings) on 4 vCPUs, summing to 6.2 min.", "r²SCAN relaxation (9 atoms, 288 k-points, 6 steps): 22 s on 4 vCPUs (Intel Xeon Platinum 8488C).", "r²SCAN single point with band energies (9 atoms, 375 k-points, bands at 178 k-points): 16 s on 4 vCPUs (AMD EPYC 9R45).", "r²SCAN single point with density of states (9 atoms, 196 k-points, 1,568-point k-mesh for the density of states): 23 s on 4 vCPUs (Intel Xeon Platinum 8488C).", "r²SCAN+SOC single point with density of states (9 atoms, 196 k-points, 1,568-point k-mesh for the density of states): 58 s on 4 vCPUs (AMD EPYC 9R45).", "Together these used 33 vCPU-minutes."]}}